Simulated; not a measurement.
{"formula": "HfZrO4", "space_group": "P2_1", "property": "point defect", "of": {"defect": "S on O's site", "site": ["O", "2a", 0.428, 0.1387, 0.3662]}, "method": {"name": "DD-RSH-CAM supercell at one k-point, with the atoms relaxed from where r²SCAN left them after a search in PBEsol, and corrected for its size, with r²SCAN's changes of energy in a larger supercell of 192 atoms", "program": "VASP 6.6.1, with our DFT code for the band gap and the permittivities, and pydefect 0.10.1 for the correction", "known_error": "This sort of defect wasn't checked systematically, but donors' levels deeper than 0.1 eV were 0.4 eV from measured ones on average, and anion vacancies' 0.2 eV; those tests had no larger supercell and no relaxation in the hybrid. This method failed a later check on impurities of many sorts, though it would have passed without the cases in Ge. It missed 6 of 24 measured levels, and we allowed at most a fifth. With each missed one put at a band edge, it was off by 19% of the gap on average, and a guess of mid-gap by 28%. That leaves out 82 more, which it hadn't settled or hadn't been run for. Of the 17 in hosts other than Ge it missed 3, and was off by 14%, against that guess's 25%."}, "notes": ["No charge more positive than +4 was calculated, though it may reach one, so a level may be missing. An electron that might trap itself beside it wasn't sought. Only the nearest neighbours are listed, so longer bonds may be left out. An element's sites are numbered in the order in which the structure lists them.", "The remaining notes are on the crystal's structure and ground state.", "The gap in r²SCAN is typically 20 to 30% too narrow, by our tests."], "values": {"host_band_gap_eV": 6.74, "stable_charges": [4, 2, 0, -1, -2], "further_charges_may_be_stable": true, "transition_levels": [{"charges": "+4/+2", "above_valence_band_eV": 2.12, "below_conduction_band_eV": 4.61}, {"charges": "+2/0", "above_valence_band_eV": 2.68, "below_conduction_band_eV": 4.06}, {"charges": "0/-1", "above_valence_band_eV": 5.99, "below_conduction_band_eV": 0.75}, {"charges": "-1/-2", "above_valence_band_eV": 6.03, "below_conduction_band_eV": 0.71}], "capture_of_a_carrier": {"charge_before": -1, "captures": "hole", "zero_phonon_line_eV": 5.99, "relaxation_energy_eV": 0.71, "mean_phonon_energy_meV": 69, "huang_rhys_factor": 10.3, "classical_barrier_to_nonradiative_capture_eV": 9.85, "emission_peak_if_radiative_eV": 5.28, "emission_width_at_300_K_eV": 0.56}}, "structure": {"cell": {"a": 5.051, "b": 5.078, "c": 5.267, "beta": 90.03}, "sites": [["Hf", "2a", 0.2324, 0, 0.032], ["Zr", "2a", 0.2341, 0.5011, 0.4687], ["O", "2a", 0.0367, 0.2498, 0.7327], ["O", "2a", 0.0386, 0.7501, 0.7709], ["O", "2a", 0.428, 0.1387, 0.3662], ["O", "2a", 0.4338, 0.6433, 0.133]], "relaxed_in": "r²SCAN", "starting_structure": "an ordered model of a disordered alloy, made by putting other elements into a structure from the Materials Project or the Crystallography Open Database and relaxing it with the learned potential PET-OMat"}, "ground_state": {"method": "r²SCAN", "program": "our DFT code", "energy_above_hull_meV_per_atom": 19, "magnetic_order": "none"}, "notes_on_the_results": {"notes": ["Charges from +4 to −2 were calculated, in a supercell of 96 atoms whose images lie 10.5 Å apart. There, at one mean-value k-point, away from Γ, VASP relaxed 141 defect structures with PBEsol, and then, with r²SCAN, the best at each charge that the defect held. A relaxation stops, often at its first step in the second functional, once it is predicted to gain under 4 meV more in the first or 8 meV in the second, and that gain is counted. One that runs out of steps may have up to 50 meV left. The size correction (after Kumagai and Oba) uses a static permittivity of 20 to 26 by axis. Each of three sites of O had its own search through the charges. The numbers here are for the site O3, on which the defect costs least in r²SCAN, to within 0.1 eV, in mid-gap. Of the four sites that O has, only three were calculated.", "VASP then relaxed the perfect cell and seven of the defect's structures in DD-RSH-CAM, on the same lattice. The perfect cell's atoms moved by up to 0.06 Å, which gained 0.19 eV, and the defect's structures were given the same moves beforehand. The valence-band top is the perfect cell's highest level, moved by r²SCAN's step from its k-point to the true top. The gap of 6.74 eV is DD-RSH-CAM's by our DFT code on r²SCAN's structure, plus the 0.06 eV by which relaxing widened it at the cell's k-point. These values leave out spin–orbit coupling, which narrows the ground state's gap by 0.03 eV. DD-RSH-CAM's share of exact exchange falls from 100% at short range to 20% at long range, which is the inverse of the crystal's electronic permittivity, and is half way between at 0.3 Å. Where a band edge is made of d levels whose shell isn't full, DD-RSH-CAM's gap can be far too wide: by 1 to 3 eV in the monoxides from MnO to NiO (Liu et al., 2020, J. Phys.: Condens. Matter 32, 015502). In our tests it is 0.7 eV too wide in TiO₂, whose shell is empty, and in LiCoO₂, whose cobalt has no moment, it is 6.5 eV where HSE06 gives 4.2.", "With r²SCAN, VASP also relaxed the states that are stable or nearly so in a larger supercell, of 192 atoms whose images lie 14.3 Å apart, and corrected them likewise. That changed their energies by +0.26 eV at +4, +0.02 eV at +3, −0.04 eV at +2, +0.01 eV at +1, +0.02 eV at 0, +0.01 eV at −1 and +0.04 eV at −2. DD-RSH-CAM wasn't run in that cell, and its energies at those charges are given the same changes. A still larger cell might move a level by up to as much again, either way.", "As the Fermi level rises through the gap, the defect's charge goes from +4 to +2, then 0, then −1, then −2. (+4/+2) lies 2.12 eV above the valence-band top and 4.61 eV below the conduction-band bottom. It takes more than one electron at once (negative U), and there the charge +3 lies 0.89 eV higher. (+2/0) lies 2.68 eV above the valence-band top and 4.06 eV below the conduction-band bottom. It takes more than one electron at once (negative U), and there the charge +1 lies 0.60 eV higher. (0/−1) lies 5.99 eV above the valence-band top and 0.75 eV below the conduction-band bottom. (−1/−2) lies 6.03 eV above the valence-band top and 0.71 eV below the conduction-band bottom.", "Counting from the valence-band top, the study from r²SCAN's energies, in HSE06's gap of 5.7 eV, has (+4/+2) at 1.33 eV; (+2/0) at 1.84 eV. That puts (+4/+2) 4.38 eV and (+2/0) 3.87 eV below HSE06's conduction-band bottom.", "At a charge of 0, it has 2 Zr at 2.36 to 2.48 Å, 1 Hf at 2.40 Å and 5 O at 2.60 to 2.85 Å, where O had 2 Zr at 2.04 to 2.12 Å, 1 Hf at 2.15 Å and 5 O at 2.53 to 3.00 Å, and lies 0.4 Å off the site. At a charge of −1, with one unpaired electron and 63% of the atoms' spin on one Zr, it has 2 Zr at 2.36 to 2.47 Å, 1 Hf at 2.40 Å and 5 O at 2.61 to 2.88 Å, where O had 2 Zr at 2.04 to 2.12 Å, 1 Hf at 2.15 Å and 5 O at 2.53 to 3.00 Å, and lies 0.4 Å off the site. At a charge of −2, it has 2 Zr at 2.38 to 2.46 Å, 1 Hf at 2.39 Å and 4 O at 2.66 to 2.85 Å, where O had 2 Zr at 2.04 to 2.12 Å, 1 Hf at 2.15 Å and 4 O at 2.53 to 2.85 Å, and lies 0.3 Å off the site. At a charge of +2, it has 1 O at 1.65 Å, where O had 2 Zr at 2.04 to 2.12 Å and 1 Hf at 2.15 Å (of which 1 Hf is now 2.44 Å away and 2 Zr are now 2.43 to 2.52 Å away), and lies 0.3 Å off the site, and one O atom has moved 0.8 Å towards the defect's site. At a charge of +4, it has 2 O at 1.56 Å, where O had 2 Zr at 2.04 to 2.12 Å and 1 Hf at 2.15 Å (of which 1 Hf is now 2.38 Å away and 2 Zr are now 2.53 to 3.56 Å away), and lies 1.2 Å off the site, and one Hf atom has moved 0.7 Å away from the defect's site.", "The defect's own relaxation in DD-RSH-CAM gained 0.15 eV at +4, 0.11 eV at +3, 0.08 eV at +2, 0.06 eV at +1, 0.05 eV at 0, 0.09 eV at −1 and 0.47 eV at −2.", "At a charge of −1 the defect can capture a hole from the valence-band top, which frees 5.99 eV. The atoms then move, by 1.5 amu^½ Å in mass-weighted distance, and give 0.71 eV to phonons, so the emission peaks at 5.28 eV. Of that relaxation, 0.27 eV is the correction for the cell's size, mostly for the ions' polarisation beyond it. The motion and its forces are only those within the cell. By the forces that set off that motion, the phonons' mean energy is 69 meV, and so the Huang–Rhys factor is 10. That makes the band 0.52 eV wide at half its height in the cold, and 0.56 eV at 300 K. The two states' parabolas cross 9.9 eV up, which is the classical barrier to capture without light. Any error in DD-RSH-CAM's gap passes into these energies. Stiff modes rule the phonons' mean energy, so the Huang–Rhys factor is a lower bound. This hybrid's light wasn't checked against measurement.", "The levels on the other sites are only for information, and are from r²SCAN's energies in the first supercell, counted from HSE06's valence-band top. On O1 it costs 0.65 eV more in mid-gap, and has (+4/+2) at 1.81 eV; (+2/0) at 1.90 eV; (0/−1) at 4.99 eV; (−1/−2) at 5.02 eV. On O2 it costs 0.66 eV more in mid-gap, and has (+4/+2) at 1.74 eV; (+2/0) at 1.89 eV, though not all of that is settled.", "The charge −1 is stable by only 0.02 eV, which is within this method's error, so it may not be stable at all. The study in r²SCAN doesn't count a charge of −1 or −2, since a carrier is too loosely held there. By that study one electron traps itself in the perfect crystal, and gains 0.38 eV. So the last electron may belong or pass to the host, and those charges may not be stable.", "The functionals r²SCAN, HSE06 and DD-RSH-CAM agree that this defect can turn positive (a donor level), but not on whether it can also turn negative (an acceptor level): in r²SCAN it is stable at a charge of +4, +2 and 0; in HSE06 and DD-RSH-CAM at +4, +2, 0, −1 and −2. A level counts here however deep it is, and needn't dope the crystal. In r²SCAN a state at a disputed charge isn't counted, so that difference may not be real. Further charges may be stable in each. Of the levels that can be compared, (+4/+2) differs most: r²SCAN, HSE06 and DD-RSH-CAM put it 23%, 25% and 31% of the way up their gaps, and differ by 8% of the gap. These results aren't independent: each hybrid starts from r²SCAN's structures and spins and tries no other charge, and r²SCAN takes HSE06's band edges."]}, "run_times": {"this_property": ["Our DFT code, r²SCAN DFPT permittivity and Born charges with their ground state (12 atoms, 90 k-points, further k-points of its own for the field's response): 8 s on 16 vCPUs (AMD EPYC).", "Our DFT code, RPA@r²SCAN dielectric matrix at one q-point with its ground state (12 atoms, 4 k-points, 1,213 empty bands, 150 eV screening cutoff): 12 s on 16 vCPUs (AMD EPYC).", "Our DFT code, DD-RSH-CAM single point (12 atoms, 36 k-points): 28 s on 16 vCPUs (Intel Xeon).", "Our DFT code, DD-RSH-CAM's screened stand-in single point with band energies (12 atoms, 36 k-points, bands at 9 k-points): 82 s on 16 vCPUs (AMD EPYC).", "Our DFT code, r²SCAN single point (12 atoms, 90 k-points): 17 s on 4 vCPUs (Intel Xeon Platinum 8488C).", "Our DFT code, HSE06 single point with band energies (12 atoms, 36 k-points, bands at 9 k-points): 2.0 min on 16 vCPUs (AMD EPYC).", "Our DFT code, r²SCAN single point with band energies (12 atoms, 128 k-points, bands at 4 k-points): 21 s on 4 vCPUs (Intel Xeon).", "Our DFT code, r²SCAN DFPT Γ-point phonons, permittivity and Born charges with their ground state (12 atoms, 90 k-points, further k-points of its own for the field's response): 1.8 min on 4 vCPUs (Intel Xeon 6975P-C).", "pydefect, finite-size charge corrections, 177 runs: 1 to 6 s each on 4 vCPUs, summing to 6.8 min.", "Its runs, timed or not, include those on the perfect crystal, and the semilocal search for the defect's structures."]}}